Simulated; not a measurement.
{"formula": "LuIr2", "space_group": "Fd-3m", "property": "relaxed structure and ground state", "method": {"name": "r²SCAN+rVV10", "program": "dft", "spin_orbit_shift_from": {"band gap": "r²SCAN+rVV10+SOC", "formation energy": "r²SCAN+rVV10+SOC"}, "in_general": "The crystal is relaxed with density functional theory in a plane-wave PAW code, using r²SCAN+rVV10, with spin. That is r²SCAN, a meta-GGA functional, with the nonlocal rVV10 term for dispersion forces. DFT starts from a learned potential's guess (PET-MAD or PET-OMat) where that lies near the starting structure, and from the starting structure too where the guess goes far. A few collinear magnetic orders are tried wherever a moment survives, and the relaxation keeps the starting symmetry unless such an order lowers it. All this is at 0 K, for perfectly ordered crystals, without zero-point energy, spin–orbit coupling or a Hubbard U."}, "structure": {"origin_choice": 2, "cell": {"a": 7.437}, "sites": [["Lu", "8a", 0.125, 0.125, 0.125], ["Ir", "16d", 0.5, 0.5, 0.5]], "relaxed_in": "r²SCAN+rVV10", "starting_structure": "a measured one from the Crystallography Open Database", "before_relaxation": {"space_group": "Fd-3m", "origin_choice": 2, "cell": {"a": 7.453}, "sites": [["Lu", "8a", 0.125, 0.125, 0.125], ["Ir", "16d", 0.5, 0.5, 0.5]]}}, "values": {"volume_Å3_per_atom": 17.14, "density_g_per_cm3": 18.06, "formation_energy_eV_per_atom": -0.863, "cohesive_energy_eV_per_atom": 7.46, "band_gap_eV": 0.0, "formation_energy_with_spin_orbit_eV_per_atom": -0.882, "band_gap_with_spin_orbit_eV": 0.0, "magnetic_order": "none"}, "measured": ["Measured at an unlisted temperature: a = 7.453 Å (Takano et al., Solid State Communications 61, 611, 1987; COD 1522985). The relaxed volume is 0.6% smaller."], "notes_on_the_results": {"notes": ["Relaxed LuIr₂: space group Fd-3m, 6 atoms in the primitive cell, 17.14 Å³ per atom, 18.06 g/cm³", "Neighbours: Lu has 12 Ir at 3.08 Å and 4 Lu at 3.22 Å. Ir has 6 Ir at 2.63 Å and 6 Lu at 3.08 Å [icosahedron].", "Formation energy: −0.863 eV per atom, from hcp Lu (space group P6_3/mmc, ferromagnetic in r²SCAN+rVV10, unlike the real metal; the moments lower it by about 25 meV per atom) and fcc Ir (space group Fm-3m).", "Magnetism: no moments. No lower state came from starting with parallel spins.", "Band gap (r²SCAN+rVV10): none, so it is a metal. The density of states at the Fermi level, averaged over about 0.1 eV, is 0.55 per eV per atom.", "In r²SCAN+rVV10 it is a metal with spin–orbit coupling and without it. The coupling raises the density of states at the Fermi level by 0.13 per eV per atom, to 0.68.", "In r²SCAN+rVV10 the coupling lowers the formation energy by 0.019 eV per atom, to −0.882."]}, "run_times": {"this_calculation": ["r²SCAN+rVV10 single point, 5 runs (6 atoms): from 3 s (7×7×7 k-mesh, light settings) to 5 s (1,024 k-points) on 4 vCPUs (AMD EPYC), summing to 20 s.", "r²SCAN+rVV10 relaxation (6 atoms, 7×7×7 k-mesh, 5 steps): 4 s on 4 vCPUs (AMD EPYC).", "r²SCAN+rVV10 single point with band energies (6 atoms, 432 k-points, bands at 83 k-points): 7 s on 4 vCPUs (AMD EPYC).", "r²SCAN+rVV10 single point with density of states (6 atoms, 6×6×6 k-mesh, 12×12×12 k-mesh for the density of states): 5 s on 4 vCPUs (AMD EPYC).", "r²SCAN+rVV10+SOC single point with density of states (6 atoms, 6×6×6 k-mesh, 12×12×12 k-mesh for the density of states): 10 s on 16 vCPUs (Intel Xeon).", "Together these used 5.1 vCPU-minutes."]}}